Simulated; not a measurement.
{"property": "adsorption energy beyond DFT", "adsorbate": "SiH3(NMe2)", "adsorbate_name": "(dimethylamino)silane", "adsorbate_formula": "C2H9NSi", "surface": "α-cristobalite SiO₂(101) with 4.9 single silanols per nm²", "series": ["Adsorption of the dimethylaminosilanes on α-cristobalite SiO₂(101) with 4.9 single silanols per nm², changing the number of amino groups", "Adsorption of the monoaminosilanes on α-cristobalite SiO₂(101) with 4.9 single silanols per nm², changing the amino group", "Adsorption of SiH3(NMe2) on hydroxylated crystalline oxides, changing the oxide", "Adsorption of SiH3(NMe2) on hydroxylated SiO₂, changing its form and face", "Adsorption of SiH3(NMe2) on the metals, nitrides and oxides that meet in selective deposition, changing the surface", "Adsorption of SiH3(NMe2) on α-cristobalite SiO₂(101), changing how the surface is ended"], "definition": "The energy of the slab with one adsorbate, less those of the relaxed clean slab and the free adsorbate, so that a negative one means binding. It has no zero-point, thermal or spin–orbit term.", "slab": "The slab was cut from the bulk crystal, with two sheets of tetrahedra. Its lowest layers are held at the bulk's places, and their cut bonds are capped with H. Its top was annealed with the learned potential PET-MAD-S 1.6, and r²SCAN+rVV10 then chose among several forms. Its cell has 64 O, 32 Si and 16 H, and one adsorbate on one side, which is 0.61 per nm².", "structures": "A value beyond DFT is from single points on r²SCAN+rVV10's lattice and structures, and not at its own minimum. The structure with the adsorbate is the lowest found in which it stays whole, from poses that learned potentials proposed. No atom of it is within bonding distance of the surface. It accepts 1 hydrogen bond.", "methods": {"RPA": "Exact exchange and the RPA's correlation on PBEsol's orbitals, with PAW, cutoffs of 570 eV for the orbitals and 200 eV for the response, and the DFT code's own corrections for that cutoff and for the mesh. It takes the whole slab, without spin, in a cell 22 Å high, with the Γ point, and the free adsorbate in a box. rSE adds renormalised single excitations.", "CCSD(T)-corrected": "The slab's value in RPA+rSE, plus CCSD(T)'s less RPA+rSE's on the slab's atoms that lie round the adsorbate, which are cut alike from the clean slab. With H on their 11 cut bonds they make a cluster of 2 separate pieces, H14O12Si7 and H2O. CCSD(T) is MP2, extrapolated from triple- and quadruple-zeta sets with half of the counterpoise correction, plus its difference from MP2 in the smaller set, with frozen cores, frozen natural orbitals and a tolerance of 1 meV. The sets are correlation-consistent, with diffuse functions on N and O. The cluster's RPA is extrapolated like its MP2, and its functionals take the larger set.", "the functionals": "Plane-wave PAW DFT, with a dipole correction and Gaussian smearing of 0.01 eV, extrapolated to none. r²SCAN+rVV10 relaxed the slabs at a cutoff of 570 eV with the Γ point. rev-vdW-DF2, RPBE-D3, HSE06-D3 and ωB97M-V are self-consistent single points on those structures, at 510 eV (570 for ωB97M-V). D3 is the dftd3 library's, with zero damping for RPBE and Becke–Johnson damping for HSE06. The free adsorbate is in a box, at Γ, relaxed from a conformer that the learned potential OrbMol chose. The DFT code's cutoffs are the middle of a smooth edge, and its single points have its search for lower electronic states. The slab's runs have no spin, and that with the adsorbate was tested for a magnetic state."}, "known_errors": {"beyond DFT": "This sort of face and adsorbate is unchecked against measurements. Against 14 measured energies of small molecules on hydroxylated silica, CCSD(T)-corrected erred by 0.43 eV (79%) on average, nearly all by binding too strongly, which missed our marks; r²SCAN+rVV10 erred by 0.51 eV (95%) in the same cases. All but one set a powder against the best site of one patch of glass, which is a hollow or a strained Si. In tests of convergence alone, a finer mesh or a higher response cutoff moved the RPA by 0.01 eV (1%) on average. A larger cluster moved the corrected value by 0.01 eV (1%). It also keeps the difference between RPA+rSE in plane waves and in Gaussians, which was 0.02 eV (2%) on average and 0.09 eV at most.", "the functionals": "Against 14 measured energies of small molecules on hydroxylated silica, r²SCAN+rVV10 failed our check. It missed them by 0.51 eV on average (95% of their mean), mostly binding too strongly, and changes between like cases by 0.30 eV (326%). The other methods' errors in the energies were 83% in rev-vdW-DF2, 78% in RPBE-D3, 101% in HSE06-D3 and 93% in ωB97M-V. All but one of those cases set a powder against the best site of a small patch of glass, which has deep hollows and strained Si. They leave out additions across a Si–O bond, by a rule made after the first results. On quartz, the one crystal, r²SCAN+rVV10's error was 5%. None of those adsorbates had Si. In 76 adsorptions of molecules on silicon and, less often, its oxide and nitride, mostly weak ones, the mean differences from our values corrected to CCSD(T) were 8% (0.05 eV) for r²SCAN+rVV10, 10% for rev-vdW-DF2, 12% for ωB97M-V, 15% for RPBE-D3 and 17% for HSE06-D3. In 70 random cases, two searches that were at least as thorough as this one differed by over 0.05 eV in five (by up to 1.2 eV, or about 50%), and in a sixth only one of them found a minimum with the molecule whole. So a lower structure is missed in a few per cent or more. In 25 cases, 1.3 to 2 times the area moved the energy by 0.02 eV on average (1%), and 0.19 at most. In 27 cases on nine crystalline faces, a slab half as thick again moved it by 0.01 eV on average (1%) and 0.08 at most, but on rutile TiO₂(110) the thickness moved it by up to 0.3 eV (12%)."}, "adsorption_energy_eV": {"CCSD(T)-corrected": -0.64, "RPA+rSE": -0.7, "RPA": -0.59, "r²SCAN+rVV10": -0.72, "rev-vdW-DF2": -0.71, "RPBE-D3": -0.71, "HSE06-D3": -0.78, "ωB97M-V": -0.7}, "agreement": "All the methods agree on the sign.", "by_how_much_each_binds_more_than_that_CCSD(T)_value_percent": {"RPA+rSE": 9, "RPA": -8, "r²SCAN+rVV10": 12, "rev-vdW-DF2": 11, "RPBE-D3": 11, "HSE06-D3": 22, "ωB97M-V": 9}, "parts_of_RPA+rSE_eV": {"without_correlation": 0.21, "RPA_correlation": -0.8, "single_excitations": -0.11}, "the_cluster": {"adsorption_energy_on_it_alone_eV": {"r²SCAN+rVV10": -0.49, "ωB97M-V": -0.45, "Hartree–Fock": 0.24, "MP2": -0.43, "RPA": -0.36, "RPA+rSE": -0.48, "CCSD(T)": -0.42}, "the_slab's_CCSD(T)_value_with_r²SCAN+rVV10_in_place_of_RPA+rSE_eV": -0.65, "whole_counterpoise_correction_of_extrapolated_MP2_eV": 0.011, "largest_T1_diagnostic": 0.012, "structure": {"about": "In Å, with z along the outward normal. The cluster's last 11 H are its caps.", "adsorbate": ["Si 0.00 0.00 0.00", "H -0.40 -0.76 1.21", "H -0.09 -0.87 -1.19", "H -0.85 1.21 -0.13", "C 2.69 -0.49 0.03", "N 1.66 0.56 0.10", "C 1.96 1.55 1.13", "H 2.81 -1.00 0.99", "H 3.66 -0.04 -0.23", "H 2.44 -1.22 -0.73", "H 2.00 1.10 2.13", "H 2.92 2.02 0.92", "H 1.19 2.33 1.13"], "cluster": ["Si -1.95 -2.65 -4.61", "O -2.97 -1.45 -4.26", "Si 2.83 -1.67 -3.96", "Si -0.90 1.45 -4.01", "O 4.30 -2.28 -3.73", "O 0.57 0.80 -3.87", "O -0.76 3.01 -3.60", "O 2.92 -0.12 -3.51", "Si 2.08 1.26 -3.50", "Si 5.84 -1.91 -3.47", "O -0.80 -2.65 -3.47", "Si 0.53 -3.50 -3.11", "Si -3.19 -0.34 -3.11", "O 1.79 -2.49 -3.02", "O -1.92 0.67 -3.03", "O 2.18 2.03 -2.08", "O 6.02 -1.21 -2.01", "H 1.94 1.48 -1.26", "H 6.92 -1.17 -1.66", "O 0.19 -4.22 -1.68", "O 5.85 2.14 -1.63", "O -3.47 -1.08 -1.68", "H 0.53 -5.11 -1.54", "H 5.68 1.20 -1.63", "H -3.25 -2.01 -1.63", "H -1.32 -2.40 -5.93", "H -2.67 -3.95 -4.65", "H 2.40 -1.85 -5.37", "H -1.37 1.29 -5.41", "H -1.23 3.84 -3.53", "H 2.63 2.19 -4.52", "H 6.35 -0.98 -4.51", "H 6.60 -3.19 -3.54", "H 0.75 -4.54 -4.15", "H -4.41 0.45 -3.43", "H 5.93 2.57 -2.49"]}}, "run_times": ["r²SCAN+rVV10 and ωB97M-V on capped clusters or the free adsorbate, in a quadruple-zeta basis, in the DFT code (49 atoms): 12 s on one H200.", "r²SCAN+rVV10 and ωB97M-V on capped clusters or the free adsorbate, in a quadruple-zeta basis, in the DFT code (13 atoms): 10 s on 16 vCPUs (AMD EPYC).", "MP2 on capped clusters or the adsorbate, in triple- and quadruple-zeta bases, in the DFT code (49 atoms): 161 s on one H200.", "MP2 on capped clusters or the adsorbate, in triple- and quadruple-zeta bases, in the DFT code (13 atoms): 10 s on 16 vCPUs (AMD EPYC).", "the RPA on PBEsol's orbitals, for capped clusters or the adsorbate, in triple- and quadruple-zeta bases, in the DFT code (49 atoms): 165 s on one H200.", "the RPA on PBEsol's orbitals, for capped clusters or the adsorbate, in triple- and quadruple-zeta bases, in the DFT code (13 atoms): 11 s on 16 vCPUs (AMD EPYC).", "CCSD(T) on capped clusters or the free adsorbate, in a triple-zeta basis, in the DFT code (49 atoms): 46 s on one H200.", "CCSD(T) on capped clusters or the free adsorbate, in a triple-zeta basis, in the DFT code (13 atoms): 20 s on 16 vCPUs (AMD EPYC).", "the RPA on PBEsol's orbitals, in the DFT code, 2 runs (112 to 125 atoms): 77 to 83 s each on one H200.", "the RPA on PBEsol's orbitals, for the free adsorbate, in the DFT code (13 atoms): 30 s on one H200."]}